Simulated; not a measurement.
{"formula": "NdFe3(BO3)4", "space_group": "R32", "property": "effective masses", "method": {"name": "r²SCAN+U without spin–orbit coupling or phonons, as the bare bands' conductivity masses, averaged over each edge's carriers at 300 K", "program": "Our DFT code and BoltzTraP2 26.3.1"}, "notes": ["A carrier's mass is the harmonic mean over directions.", "The distance to the next band is the least at one k-point, among the states within 0.1 eV of the edge.", "Real 4f levels, which are left out, can lie within the gap, and then take the place of a band edge.", "The moments are held in their order, which a real crystal may have lost at 300 K. Another order, even of nearly the same energy, can halve or double a heavy mass.", "These masses can depend strongly on the U, and with the same U two codes differed by a quarter in one of our tests. Real carriers in such a crystal may hop as small polarons, which are left out.", "The remaining notes are on the crystal's structure and ground state.", "Nd is calculated as trivalent, with its 4f electrons held in the core, so their moment and levels are left out. Its PAW file is pslibrary's, regenerated with an added f projector that was set by agreement with VASP.", "In our tests on oxides, the gap in r²SCAN with a U missed measured ones by 0.5 eV on average, and was about as often too wide as too narrow.", "r²SCAN+U can choose the wrong magnetic order, or give one to a crystal that really has none."], "caution": "Some of these results are doubtful; see the notes after them.", "structure": {"cell": {"a": 9.614, "c": 7.643}, "sites": [["Nd", "3a", 0, 0, 0], ["Fe", "9d", 0.5497, 0, 0], ["B", "3b", 0, 0, 0.5], ["B", "9e", 0.4472, 0, 0.5], ["O", "9e", 0.5906, 0, 0.5], ["O", "9e", 0.8564, 0, 0.5], ["O", "18f", 0.0249, 0.214, 0.1854]], "relaxed_in": "r²SCAN+U (U = 2.5 eV on Fe)", "starting_structure": "a measured one from the Crystallography Open Database"}, "values": {"electron_mass_mₑ": 37, "electron_masses_by_direction_mₑ": {"in the ab plane": 35, "along c": 42}, "electron_density_of_states_mass_mₑ": 21, "effective_density_of_conduction_states_at_300_K_per_cm3": 2.4e+21, "distance_to_the_next_conduction_band_of_its_spin_eV": 0.0, "hole_mass_mₑ": 3.3, "hole_masses_by_direction_mₑ": {"in the ab plane": 2.9, "along c": 4.5}, "hole_density_of_states_mass_mₑ": 3.3, "effective_density_of_valence_states_at_300_K_per_cm3": 1.5e+20, "distance_to_the_next_valence_band_of_its_spin_eV": 0.2}, "ground_state": {"method": "r²SCAN+U", "program": "our DFT code", "energy_above_hull_meV_per_atom": 15, "magnetic_order_without_4f_moments": "antiferromagnetic"}, "notes_on_the_results": {"notes": ["The magnetic cell is twice as large as the crystal's primitive cell. That folds the bands, so the next band can be the same one, brought from another wavevector."], "on_the_method": {"known_error": "We have no test on magnets or on bands as narrow as its electrons' and holes', whose masses depend strongly on the functional and the U, and whose real carriers often hop as small polarons."}}, "run_times": {"this_property": ["Our DFT code, r²SCAN+U single point with band energies, 5 runs (40 atoms, 108 k-points, spin-polarised): from 37 s (bands at 26 k-points) to 7.8 min (bands at 320 k-points) on 16 vCPUs (AMD EPYC), summing to 16 min.", "BoltzTraP2, band interpolation and Boltzmann transport (40 atoms, 32 bands, 211 irreducible k-points): 10 s on 4 vCPUs (AMD EPYC).", "Together these used 4.3 vCPU-hours."]}}